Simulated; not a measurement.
{"formula": "CuPtSbS2", "space_group": "Cmc2_1", "property": "relaxed structure and formation energy", "method": {"name": "r²SCAN", "program": "dft", "known_error": "On compounds other than oxides and halides in our tests, it missed measured formation enthalpies by 0.06 eV per atom and volumes by 1.6% on average. Its competing phases and elements may have used any of our builds. Put on one zero, their energies agreed within 0.13 meV per atom in nine of ten, but about one magnetic run in fifty ended in another state."}, "notes": ["A learned potential took the relaxation's first steps, and DFT finished it. No distortion of lower symmetry was looked for, except any that an order of spins or orbitals brings, so the crystal may be unstable against one.", "The values with spin–orbit coupling rest on a further run, with no atom moved. All the others leave it out.", "The hull is built from a list of measured and predicted phases of these elements, in the same method. Most of those were relaxed by a learned potential and then loosely by DFT, which in a few left the potential's cell as it was.", "In our tests the cohesive energies of 22 transition metals missed by 0.4 eV per atom on average, and a compound carries its elements' errors in proportion.", "A label such as S1 counts that element's sites, in the structure's order.", "The formation energy is relative to fcc Cu, fcc Pt, rhombohedral Sb and orthorhombic S₈.", "Our list of phases has no other structure of this formula, so none was compared.", "r²SCAN puts Cu's and Ag's filled d levels too high, so such a compound's gap is typically 0.6 to 1.1 eV too narrow, and can close."], "caution": "Some of these results are doubtful; see the notes after them.", "values": {"formation_energy_eV_per_atom": -0.457, "energy_above_hull_meV_per_atom": 0, "cohesive_energy_eV_per_atom": 4.06, "band_gap_eV": 0.0, "states_at_fermi_level_per_eV_per_atom": 0.07, "unenhanced_sommerfeld_coefficient_mJ_per_K2_per_mol_of_atoms": 0.16, "density_g_per_cm3": 7.71, "volume_Å3_per_atom": 19.13, "magnetic_order": "none", "formation_energy_with_spin_orbit_eV_per_atom": -0.451, "band_gap_with_spin_orbit_eV": 0.0, "states_at_fermi_level_with_spin_orbit_per_eV_per_atom": 0.06, "dimensions_of_bonding": 3, "is_polar": true, "nearest_neighbours_Å": {"Cu–S": 2.25, "Pt–S": 2.45, "Sb–S": 2.46}, "neighbours": {"Cu": "4 S (1 at 2.25, 1 at 2.28 and 2 at 2.33 Å) [CuS₄ tetrahedron, angles 104 to 123°]", "Pt": "3 S (1 at 2.45 and 2 at 2.54 Å) and 3 Sb at 2.59 Å", "Sb": "1 S at 2.46 Å and 3 Pt at 2.59 Å [1 more S at 3.34 Å]", "S1": "2 Cu at 2.25 and 2.28 Å (100° apart) and 2 Pt at 2.54 Å", "S2": "2 Cu at 2.33 Å, 1 Pt at 2.45 Å and 1 Sb at 2.46 Å"}, "shortest_distances_of_other_pairs_Å": {"Cu–Cu": 3.47, "Cu–Sb": 3.56, "Sb–Sb": 3.66, "Pt–Pt": 3.9}, "lowest_mixture_of_other_formulas": [{"formula": "Cu9Sb4S12", "space_group": "R3", "share_of_atoms": 0.521, "formation_energy_eV_per_atom": -0.347, "structure_is_by_analogy": true}, {"formula": "PtS", "space_group": "P4_2/mmc", "share_of_atoms": 0.283, "formation_energy_eV_per_atom": -0.546, "structure_is_from": "the Materials Project"}, {"formula": "PtSb2", "space_group": "Pa-3", "share_of_atoms": 0.175, "formation_energy_eV_per_atom": -0.53, "structure_is_from": "the Materials Project"}, {"formula": "Cu3S2", "space_group": "P-42_1m", "share_of_atoms": 0.021, "formation_energy_eV_per_atom": -0.267, "structure_is_by_analogy": true}], "energy_above_that_mixture_meV_per_atom": -24}, "structure": {"cell": {"a": 3.895, "b": 16.112, "c": 6.098}, "sites": [["Cu", "4a", 0, 0.0511, 0], ["Pt", "4a", 0, 0.3305, 0.012], ["Sb", "4a", 0, 0.2674, 0.4019], ["S", "4a", 0, 0.0792, 0.6331], ["S", "4a", 0, 0.3902, 0.6425]], "relaxed_in": "r²SCAN", "before_relaxation": {"source": "a calculated one, made by putting other elements into a structure from the Materials Project or the Crystallography Open Database and relaxing it with the learned potential PET-OMat", "space_group": "Cmc2_1", "cell": {"a": 3.933, "b": 16.115, "c": 6.144}, "sites": [["Cu", "4a", 0, 0.0522, 0], ["Pt", "4a", 0, 0.3315, 0.0145], ["Sb", "4a", 0, 0.2668, 0.4037], ["S", "4a", 0, 0.0795, 0.6329], ["S", "4a", 0, 0.3907, 0.6442]]}}, "notes_on_the_results": {"notes": ["The states at the Fermi level are averaged over about 0.1 eV. Its bands overlap so little that this average may be what gives it most of them, so they and the Sommerfeld coefficient are only rough.", "Through its 4 S, Cu shares corners with 4 Cu (Cu–S–Cu 100 to 113°) and 6 Pt. Through its 3 S, Pt shares corners with 6 Cu and 2 Pt (Pt–S–Pt 100°). That count leaves out Sb.", "The relaxed crystal is itself among the listed phases, one built by analogy with a form of CuPtAsS₂.", "No lower state came from starting with parallel spins.", "It has no gap, as the valence and conduction bands overlap, by at least 0.12 eV.", "With spin–orbit coupling it has no gap, as the valence and conduction bands overlap by at least 0.13 eV. Without it there is none, as they overlap by at least 0.12 eV. The two overlaps come from different k-points, so a change in them needn't all be the coupling's."]}, "run_times": {"relaxation_and_ground_state": ["r²SCAN single point, 5 runs (10 atoms): from 9 s (162 k-points, light settings) to 28 s (450 k-points) on 4 vCPUs, summing to 79 s.", "r²SCAN relaxation (10 atoms, 200 k-points, 6 steps): 32 s on 4 vCPUs (Intel Xeon 6975P-C).", "r²SCAN single point with band energies, 3 runs (10 atoms, 240 k-points): from 14 s (bands at 14 k-points) to 71 s (bands at 669 k-points) on 4 vCPUs, summing to 2.2 min.", "r²SCAN single point with density of states (10 atoms, 135 k-points, 1,080-point k-mesh for the density of states): 40 s on 4 vCPUs (Intel Xeon 6975P-C).", "r²SCAN+SOC single point with density of states (10 atoms, 135 k-points, 1,080-point k-mesh for the density of states): 6.7 min on 4 vCPUs (Intel Xeon 6975P-C).", "r²SCAN+SOC single point with band energies (10 atoms, 135 k-points, bands at 13 k-points): 24 s on 16 vCPUs (AMD EPYC).", "Together these used 52 vCPU-minutes."]}}